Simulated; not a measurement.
{"formula": "K2LiOCl", "space_group": "P4/mmm", "property": "spin–orbit splittings at the band edges", "method": {"name": "r²SCAN with spin–orbit coupling", "program": "dft", "known_error": "In our tests on 11 semiconductors with no atom heavier than tellurium, r²SCAN's split-off energies were typically 5% under the measured ones (in Carrier and Wei, arXiv:cond-mat/0403409), while its gaps are usually too narrow, and its spin splittings have had only one test against measurement (Sakano et al., arXiv:1205.3005)."}, "notes": ["The bands, and so the gap, were made self-consistent with spin–orbit coupling, with no atom moved.", "The crystal has an inversion, which with time reversal keeps every level twofold, so no band's spins are split.", "The remaining notes are on the crystal's structure and ground state.", "The gap in r²SCAN is typically 20 to 30% too narrow, by our tests."], "structure": {"cell": {"a": 5.372, "c": 3.663}, "sites": [["K", "2e", 0, 0.5, 0.5], ["Li", "1a", 0, 0, 0], ["O", "1b", 0, 0, 0.5], ["Cl", "1c", 0.5, 0.5, 0]], "relaxed_in": "r²SCAN", "starting_structure": "a calculated one from the Alexandria database"}, "values": {"r²SCAN_gap_without_the_coupling_eV": 2.82, "r²SCAN_gap_with_the_coupling_eV": 2.81, "valence_top_at": "Z", "conduction_bottom_at": "Γ", "valence_spin_splitting_meV": 0, "valence_spin_splitting_coefficient_α_eV_Å": 0, "conduction_spin_splitting_meV": 0, "conduction_spin_splitting_coefficient_α_eV_Å": 0}, "ground_state": {"method": "r²SCAN", "program": "dft", "energy_above_hull_meV_per_atom": 73, "magnetic_order": "none"}, "notes_on_the_results": {"notes": ["Without the coupling, neither edge is a threefold level that lies clear of the other bands, so no split-off energy is given."]}, "run_times": {"this_property": ["r²SCAN+SOC single point with band energies (5 atoms, 90 k-points, with a search for the band edges over many further k-points): 6 s on 16 vCPUs (Intel Xeon)."]}}